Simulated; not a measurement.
{"material": "A free film of polar orthorhombic (Pca2₁) HfO2 with (110) faces, 8 layers of cations thick, at its crystal's own lattice, with 1 × (3 O replaced by 2 N) on each face of the cell", "series": ["A free film of polar orthorhombic (Pca2₁) HfO2 with (110) faces, 8 layers of cations thick, at its crystal's own lattice, with both faces ended alike. What changes is the ending.", "A free film of HfO2 with faces that come from the fluorite cube's {110}, 8 layers of cations thick, at its crystal's own lattice, with 1 × (3 O replaced by 2 N) on each face of the cell. What changes is the phase and its face.", "A free film of a compound in the phase polar orthorhombic (Pca2₁) with (110) faces, 8 layers of cations thick, at its crystal's own lattice, with 1 × (3 O replaced by 2 N) on each face of the cell. What changes is the compound."], "method": "Plane-wave PAW DFT in VASP 6.6.1, with static nuclei and a 600 eV cutoff, on a neutral periodic film of Hf16O26N4 with 14 Å of vacuum and a dipole correction. It was cut from the crystal's r²SCAN+rVV10 structure (indexed on a cell of 5.225, 5.015 and 5.038 Å at 90.0°, 90.0° and 90.0°), with a face of 5.038 × 7.242 Å at 90.0°. Energies are on a 2×1 k-mesh that is shifted off Γ. Levels are on a 2×2 one with Γ, which can miss a band's edge, and so are HSE06's energies, as differences from r²SCAN+rVV10's. One-shot HSE06 is HSE06's energy and levels on r²SCAN+rVV10's orbitals, without self-consistency. There is no vibrational energy, substrate or electrode. The learned potential PET-MAD, with an electrostatic term of ours, relaxed 866 arrangements of a face on 2 cuts of the crystal, with the inside held, and then 54 whole films. It also relaxed 3 starts made from the forms that like films take at another thickness or strain, in a smaller cell or in a like compound. With steps from PET-MAD, r²SCAN+rVV10 relaxed 2 structures, and this is the lowest that keeps the phase. The others ended +0.15 eV from it. No larger cell was searched, and no other phase unless this film or a like one fell into it. Every atom was free, with no symmetry. The other functionals' values are single points on that structure and on its crystal's. By our own marks, a film keeps its phase if at most a twentieth of its middle layers' bonds break, as few are new, and as vectors they lie within 0.35 Å of the crystal's on average. A bond that moves by over 1.2 Å counts as broken.", "known_errors": ["We have no measured energy for this sort of ending.", "The crystals' ionisation energies in HSE06, one-shot or self-consistent, against 9 from photoemission on oxides and GaN: 7% off on average (our mark is 10%), and 3 are too large in size; the changes between them are 71% off (mark 50%), and 24 of 27 go the right way. This missed our marks.", "A search with twice the effort, from another seed, found a lower form, by over 0.02 J/m², in 3 of 34 films with an ending or moved ions that keep their phase. The largest gain was 0.09 J/m², or 8% of their mean surface energy.", "The records give the forms so found, but a film with no such start may have missed as much.", "In PBEsol, Quantum ESPRESSO's energies for each area differ from VASP's by 1.1% on average, in 82 of our bare films.", "On average over the 348 of our bare HfO2 films that had both, one-shot HSE06 differs from self-consistent HSE06 by 0.3% in the energy for each area, +0.05 eV (+0.6%) in the ionisation energy and +0.13 eV (+2.5%) in the gap.", "Another code, our DFT code, with its own PAW files, puts the polar, antipolar and tetragonal crystals' r²SCAN+rVV10 energies over the monoclinic's within 2.1 meV per cation of VASP's, and within 3.5%."], "thickness_at_the_crystal's_density_nm": 1.45, "r²SCAN+rVV10_phase": "Of the 78 bonds that its middle has as cut, it has broken 0, and it has made 0 new. As vectors they lie 0.16 Å from the crystal's. The coordination there is 6.7. So it keeps its phase.", "energies": {"about": "The film's energy over that of its crystal and the gases, for the area of its two faces, so it's their mean. The cell takes up 4 NH3 and gives off 6 H2O, as free molecules at 0 K.", "surface_energy_J_per_m2": {"r²SCAN+rVV10": 4.134, "r²SCAN": 3.837, "PBEsol": 3.504, "LDA": 3.886, "one-shot HSE06": 3.489, "HSE06": 3.481, "spread_as_percent_of_the_main_value": 16}, "the_compound's_usual_phase": "monoclinic (P2₁/c)", "the_film's_energy_over_that_phase's_crystal_and_the_gases_meV_per_cation": {"r²SCAN+rVV10": 1221.4, "r²SCAN": 1153.9, "PBEsol": 1057.5, "LDA": 1154.7, "one-shot HSE06": 1065.1, "HSE06": 1063.2}, "its_own_crystal's_part_of_that_meV_per_cation": {"r²SCAN+rVV10": 44.8, "r²SCAN": 61.7, "PBEsol": 60.0, "LDA": 48.6, "one-shot HSE06": 71.9, "HSE06": 72.4}, "coverage": "2.74 × (3 O replaced by 2 N) per nm²", "energy_of_the_change_from_the_bare_film_eV": {"for": "each (3 O replaced by 2 N)", "r²SCAN+rVV10": 4.691, "r²SCAN": 4.587, "PBEsol": 4.149, "LDA": 4.583, "one-shot HSE06": 4.138, "HSE06": 4.135, "methods_agree_on_the_sign": "yes"}}, "r²SCAN+rVV10_stress": {"about": "The film's stress beyond its crystal's, as the mean of its two faces. It's positive where a face would shrink, and x is along the cell's first axis.", "surface_stress_N_per_m": {"xx": -3.45, "yy": 3.5, "xy": -0.01}}, "r²SCAN+rVV10_polarisation": {"cations'_mean_shift_against_the_anions_along_x_y_and_the_normal_A": {"in_the_crystal": [-0.287, 0.0, 0.0], "in_the_film's_middle": [-0.231, 0.0, 0.0]}, "about_that_shift": "The film's is the crystal's, plus the mean change in each middle cation's offset from the centre of the 8 anions that are its nearest in the unstrained crystal.", "that_shift_in_the_middle_along_the_crystal's_as_percent_of_it": 80}, "levels_eV": {"the_top's_vacuum_over_the_bottom's": {"r²SCAN+rVV10": 0.01, "r²SCAN": 0.01, "PBEsol": 0.01, "LDA": 0.01, "HSE06": 0.0}, "about_the_edges": "Against the vacuum beside each face. The film's own edges are its last filled and first empty levels, wherever in the film they lie. The crystal's edges are those of the bulk, placed by the mean potential at the middle layers' cations, so they leave out surface states and confinement.", "the_film's_own_edges": {"r²SCAN+rVV10": {"top": {"ionisation_energy": 5.42, "electron_affinity": 1.65}, "bottom": {"ionisation_energy": 5.42, "electron_affinity": 1.65}, "gap": 3.77}, "one-shot HSE06": {"top": {"ionisation_energy": 5.99, "electron_affinity": 1.34}, "bottom": {"ionisation_energy": 5.99, "electron_affinity": 1.34}, "gap": 4.65}, "HSE06": {"top": {"ionisation_energy": 5.89, "electron_affinity": 1.35}, "bottom": {"ionisation_energy": 5.89, "electron_affinity": 1.35}, "gap": 4.54}}, "the_crystal's_edges": {"r²SCAN+rVV10": {"top": {"ionisation_energy": 6.11, "electron_affinity": 1.1}, "bottom": {"ionisation_energy": 6.11, "electron_affinity": 1.1}, "gap": 5.01}, "one-shot HSE06": {"top": {"ionisation_energy": 6.87, "electron_affinity": 0.6}, "bottom": {"ionisation_energy": 6.87, "electron_affinity": 0.6}, "gap": 6.27}, "HSE06": {"top": {"ionisation_energy": 6.75, "electron_affinity": 0.57}, "bottom": {"ionisation_energy": 6.75, "electron_affinity": 0.57}, "gap": 6.18}}, "change_in_the_crystal's_ionisation_energy_from_the_bare_film_as_the_faces'_mean": {"r²SCAN+rVV10": -0.13, "one-shot HSE06": -0.12, "HSE06": -0.17, "methods_agree_on_the_sign": "yes"}}, "r²SCAN+rVV10_structure": {"about": "Coordinations are Hoppe's effective ones, with their weighted bond lengths. An anion's charge is Bader's, with its hydrogens'. A face's anions are those down to 1.2 Å under its outer layer of cations.", "space_group_within_0.05_A": "P2_1", "its_cut_leaves_two_like_faces": true, "the_crystal": {"coordination": 6.8, "bond_A": 2.131, "bader_charge_e": 2.66, "anions": ["4 O on 3 cations at 2.10 Å, -1.32 e", "4 O on 4 cations at 2.17 Å, -1.34 e"]}, "layers_of_cations_from_the_top": {"coordination": [4.9, 6.1, 6.8, 6.6, 6.6, 6.8, 6.1, 4.9], "bond_A": [2.061, 2.133, 2.14, 2.124, 2.124, 2.139, 2.133, 2.061], "bader_charge_e": [2.45, 2.56, 2.65, 2.66, 2.66, 2.65, 2.56, 2.45]}, "spacings_between_them_A": [1.334, 2.097, 1.577, 2.046, 1.577, 2.097, 1.334], "their_changes_from_the_crystal's_percent": [-15.0, 2.4, 0.4, -0.1, 0.4, 2.4, -15.1], "each_face's_anions_and_any_foreign_ones_inside": {"top": ["1 N on 3 cations at 2.13 Å, -1.77 e", "3 O on 3 cations at 2.10 Å, -1.31 e"], "bottom": ["1 N on 3 cations at 2.13 Å, -1.77 e", "3 O on 3 cations at 2.10 Å, -1.31 e"], "inside": ["2 N on 4 cations at 2.15 Å, -1.71 e"]}, "cell_A": [[5.038, 0.0, 0.0], [0.0, 7.242, 0.0], [0.0, 0.0, 26.9]], "fractional_positions": {"O": "0.4488 0.5266 0.7407; 0.9322 0.5174 0.7393; 0.0467 0.8121 0.6945; 0.4747 0.3135 0.6603; 0.5400 0.7086 0.6595; 0.0756 0.5979 0.6093; 0.5035 0.0124 0.6085; 0.0011 0.9822 0.6012; 0.6009 0.4899 0.5756; 0.1080 0.2824 0.5591; 0.4921 0.7842 0.5306; 0.6110 0.1605 0.5280; 0.9919 0.7621 0.5257; 0.4921 0.4870 0.4743; 0.1111 0.0885 0.4720; 0.9922 0.4648 0.4694; 0.6083 0.9667 0.4409; 0.1009 0.7591 0.4243; 0.5013 0.2668 0.3987; 0.0036 0.2365 0.3915; 0.5757 0.6512 0.3907; 0.0400 0.5401 0.3405; 0.9752 0.9355 0.3396; 0.5469 0.4371 0.3054; 0.4325 0.7317 0.2607; 0.9493 0.7227 0.2593", "N": "0.5349 0.0244 0.7302; 0.9836 0.2543 0.6713; 0.4839 0.9948 0.3287; 0.0347 0.2247 0.2697", "Hf": "0.6886 0.7549 0.7257; 0.6869 0.2928 0.7227; 0.1915 0.5236 0.6805; 0.2537 0.0354 0.6686; 0.7579 0.2439 0.6007; 0.7419 0.7581 0.5926; 0.2482 0.0165 0.5392; 0.2440 0.5309 0.5368; 0.7441 0.7180 0.4631; 0.7481 0.2325 0.4608; 0.2421 0.4910 0.4074; 0.2581 0.0051 0.3993; 0.7541 0.2137 0.3313; 0.6917 0.7255 0.3194; 0.1876 0.9565 0.2773; 0.1888 0.4942 0.2743"}}, "run_times": ["a crystal's r²SCAN+rVV10 relaxation in VASP, with steps from PET-MAD, 6 runs (12 atoms): 264 to 519 s each on 8 vCPUs (AMD EPYC).", "a search of the faces with the learned potential PET-MAD, 7 runs (46 to 48 atoms): 126 to 271 s each on 16 vCPUs (AMD EPYC, Intel Xeon).", "a film's r²SCAN+rVV10 relaxation in VASP, with steps from PET-MAD, 3 runs (46 to 48 atoms): 311 to 416 s each on 16 vCPUs (AMD EPYC, Intel Xeon).", "relaxations with the learned potential PET-MAD, 7 runs (46 to 48 atoms): 26 to 71 s each on 8 vCPUs (AMD EPYC, Intel Xeon).", "a film's single points in VASP, in r²SCAN+rVV10, r²SCAN, PBEsol and the LDA, with Bader's charges by critic2, 2 runs (46 to 48 atoms): 465 to 598 s each on 16 vCPUs (AMD EPYC, Intel Xeon).", "a film's one-shot HSE06 single point in VASP, after one in r²SCAN+rVV10, 2 runs (46 to 48 atoms): 619 to 625 s each on 16 vCPUs (AMD EPYC, Intel Xeon).", "a film's HSE06 single point in VASP, after one in r²SCAN+rVV10, 2 runs (46 to 48 atoms): 3,309 to 3,524 s each on 32 vCPUs (AMD EPYC, Intel Xeon).", "a crystal's single points in VASP, in r²SCAN+rVV10, r²SCAN, PBEsol and the LDA, with Bader's charges by critic2, 2 runs (12 atoms): 138 to 257 s each on 8 vCPUs (AMD EPYC, Intel Xeon).", "a crystal's one-shot HSE06 single point in VASP, after one in r²SCAN+rVV10, 3 runs (12 atoms): 124 to 135 s each on 8 vCPUs (AMD EPYC, Intel Xeon).", "a crystal's HSE06 single point in VASP, after one in r²SCAN+rVV10, 3 runs (12 atoms): 583 to 1,012 s each on 32 vCPUs (AMD EPYC).", "a crystal's r²SCAN+rVV10 relaxation in VASP, with steps from PET-MAD, 3 runs (12 to 24 atoms): 415 to 482 s each on 16 vCPUs (AMD EPYC).", "a crystal's single points in VASP, in r²SCAN+rVV10, r²SCAN, PBEsol and the LDA, with Bader's charges by critic2 (12 atoms): 176 s on 16 vCPUs (AMD EPYC).", "a molecule's r²SCAN+rVV10 relaxation in VASP, and its single points in the other functionals, 2 runs (3 to 4 atoms): 344 to 457 s each on 16 vCPUs (AMD EPYC, Intel Xeon)."]}